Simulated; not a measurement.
{"formula": "La2Rh4BiAs3", "space_group": "P-4m2", "property": "optical response and colour of a metal", "method": {"name": "r²SCAN", "program": "dft", "known_error": "In our tests on 21 metals, its reflectance near 633 nm missed the measured one by 4 percentage points in the median, but by 19 to 28 in copper, TiN and AuAl₂, and in an earlier test by 38 in VN."}, "notes": ["The spectrum is that of independent particles, without local fields or spin–orbit coupling. The free electrons' damping isn't calculated, but taken as 0.1 eV. The transitions between bands are smeared by 0.1 eV, and their lifetimes, which would smooth peaks and dips, are left out.", "A reflectance is a flat surface's at normal incidence, and the colour is that of its mirror reflection in daylight. They and ε are means over polarisations. The film is free-standing and has that mean ε, and the sunlight is AM1.5G. The sphere is far smaller than the wavelength, and a value for a range is a mean over photon energy.", "r²SCAN misplaces the f levels of La, so the transitions from or to them are unreliable.", "The lowest plasmon is taken as the first energy at which ε₁ rises through zero with an ε₂ under 2, or under 5 if that zero is sharp. The strongest peak of energy loss can lie far higher. Over 8 eV ε₁ often grazes zero, so the plasmon can be many eV wide, and another zero could have counted. Its energy hasn't been tested against measurement."], "caution": "The crystal's structure or ground state is in some doubt; see the notes after the results.", "values": {"unscreened_plasma_energy_of_free_electrons_eV": 2.98, "least_unscreened_plasma_energy_over_polarisations_eV": 2.53, "polarisation_of_plasmon_and_onset": "across c", "lowest_plasmon_eV": 14.76, "interband_onset_eV": null, "reflectance_percent": {"450 nm": 42, "550 nm": 44, "633 nm": 47, "650 nm": 47}, "permittivity_at_633_nm": {"ε1": 2.3, "ε2": 15}, "interband_ε2": {"0.5 eV": 50, "0.75 eV": 36, "1 eV": 32, "1.25 eV": 32, "1.5 eV": 22, "2 eV": 15, "3 eV": 13, "5 eV": 9.1}, "colour_CIELAB": {"L*": 73, "a*": 2, "b*": 3, "C*": 3}, "sunlight_absorbed_by_an_opaque_piece_percent": 47, "daylight_through_a_10_nm_film_percent": 31, "width_of_hyperbolic_range_eV": 0.0, "absorption_of_a_small_sphere_in_water_um2_per_um3": {"400 to 700 nm": 16, "700 to 1350 nm": 6.1}, "mean_interband_ε2_from_800_to_2500_nm": 33}, "structure": {"cell": {"a": 4.255, "c": 10.897}, "sites": [["La", "2g", 0, 0.5, 0.2364], ["Rh", "1a", 0, 0, 0], ["Rh", "1b", 0.5, 0.5, 0], ["Rh", "2g", 0, 0.5, 0.6526], ["Bi", "1c", 0.5, 0.5, 0.5], ["As", "1d", 0, 0, 0.5], ["As", "2g", 0, 0.5, 0.8729]], "relaxed_in": "r²SCAN", "starting_structure": "a calculated one from the Alexandria database"}, "ground_state": {"method": "r²SCAN", "program": "dft", "energy_above_hull_meV_per_atom": 100, "magnetic_order": "none", "kind_of_order_is_decided_in_this_method": false}, "notes_on_the_results": {"notes": ["The free electrons' plasma energy is 2.98 eV (3.2 across c and 2.5 along c). The plasmon is given for light polarised across c, where the crystal conducts best. That polarisation's ε₁ first rises through zero at 1.06 eV, but with an ε₂ of 33 that is too damped to count as a plasmon. The lowest zero that is sharp, or has little loss, is the plasmon at 14.76 eV.", "For light polarised across c, the ε₂ of the transitions between bands is already over 1 at 0.3 eV, the lowest energy that is looked at, so no onset is given. A clear window, in which it stays under 1 just above the plasmon, is looked for only where the plasmon lies under 5 eV.", "At 633 nm, depending on the polarisation, it reflects 46% across c and 49% along c, a contrast of 3 points.", "The absorption of a small sphere of it in water has no strong, clear peak between 0.5 and 5 eV, but rises to 56 μm² per μm³ by 5 eV. The sphere's plasmon needs ε₁ near −3.5 and a small ε₂.", "From 5.65 eV to 6.32 eV, ε₁ is negative for one polarisation and positive for another, and that is the widest of several such stretches. But to count as hyperbolic it has to be larger in size than ε₂ in both, and no such range is 0.05 eV wide. Within that stretch it comes nearest at 6.15 eV, where ε is 0.58 + 6.9i across c and −0.60 + 7.4i along c.", "The remaining notes are on the crystal's structure and ground state.", "The magnetic order is undecided, since the lowest states are too close to rank with confidence."]}, "run_times": {"this_property": ["r²SCAN single point with independent-particle optics (10 atoms, 294 k-points, 147-point k-mesh for the optics, 178 bands, k·p interpolation between the k-points): 2.5 min on 4 vCPUs (AMD EPYC)."]}}